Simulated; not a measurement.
{"stack_from_the_bottom_up": "Cu(111) | Mo(001)", "subject": "The electrical resistance and the adhesion of a clean, sharp join of two conductors, as at the floor of a via in a chip's wiring.", "series": ["Sharp joins of Cu and Mo (what changes is their faces or their orientation, and with those the strains of the match)", "Sharp joins with Cu(111) (what changes is the other conductor, and with it the match of the lattices)", "Sharp joins with Mo(001) (what changes is the other conductor, and with it the match of the lattices)"], "method": {"structure": "Plane-wave PAW r²SCAN in our DFT code, at 0 K, with a smooth cutoff centred on 450 eV and no spin–orbit coupling. The slab has 75 atoms and 50 Å², with vacuum beyond it and a dipole correction. Its crystals share one plane lattice, at which each bulk was relaxed along the normal. Each lead's outer planes keep that bulk's spacing, and the upper ones move as one block. The rest was relaxed with 16 k-points in the plane and 0.2 eV of Gaussian smearing, without spin.", "search": "The learned potentials PET-MAD-XS and PET-MAD proposed forms, in 450 relaxations and short anneals. Those varied each crystal's translation and twin, and the number of each lead's atoms at its face (by whole formula units), which come from or go to its bulk. 2 of 2 independent searches ended within 0.01 J/m² of PET-MAD's lowest. r²SCAN relaxed 7 forms, and the lowest that kept both leads' crystals whole is given. The faces, their terminations and orientation, and the repeat were chosen, and not searched. The interfaces were kept sharp, so mixing and reaction weren't tried.", "resistance": "Landauer transmission at zero bias between two semi-infinite perfect crystals, from plane-wave PAW DFT in our DFT code, in r²SCAN, PBEsol and LAK (the meta-GGA of Lebeda, Aschebrock and Kümmel), all on one structure. The junction's potential comes from a slab of 155 atoms, with about 15 Å or more of each crystal, k-points that span 38 Å or more, a Gaussian smearing of 0.1 eV and no search for lower electronic states. Each crystal's potential comes from a bulk run of its own. The plane waves fade out smoothly around 450 eV in r²SCAN, 360 eV in PBEsol and 570 eV in LAK. The conductance per area, G, is averaged over the electrons' energies at 300 K, with the atoms at rest, and is summed over 90 inequivalent k-points in r²SCAN, on a fixed mesh of 22×8. With G₁ and G₂ the perfect crystals' ballistic conductances, the specific resistance is 1/G − (1/G₁ + 1/G₂)/2, a formula that takes the arriving electrons' directions to be randomised. 1 fΩ m² is 10⁻¹⁵ Ω m².", "adhesion": "The work of adhesion parts two materials. A bare lead is left with a perfect, pure face, for which any atoms come from or go to its bulk. Each half keeps the stack's plane lattice, and was shaken and relaxed by r²SCAN, with no search for reconstructions. The energies are single points with 36 k-points and 0.15 eV of smearing, extrapolated to none, each with a search for lower electronic states, which tries other magnetic orders in r²SCAN only. PBEsol and RPBE use r²SCAN's structures, scaled evenly to their own mean volume of the two leads."}, "checks_and_errors": {"resistance": "This method missed its lab check. On sharp joins of 27 pairs of elemental metals, the main method differed from the resistances measured in cold, mostly sputtered multilayers by a factor of 1.8 on average, with 16 too high, and several off by over threefold. A magnet counted by a quarter of the sum of its two spins' resistances. Without the 4 pairs that mix most in those samples the mean factor was 1.6. Where two pairs' measurements differ by over 75%, it ordered them rightly 83% of the time. Through a layer of h-BN it was many orders of magnitude under the one measurement, whose transferred sheet may not have been in clean contact. We found no usable measurement for a conducting liner, a residue or a compound's join. As a second code, SIESTA with TBtrans repeated 88 of our smaller junctions in PBEsol, on the same structures and by the same formula. Of those, 53 had a liner or residue, and 81 were drawn at random. It gave no result on 2 more. It hadn't finished 2 more. Our DFT code's whole resistance differed from SIESTA's by a median 1.9%, and by at most 17%.", "adhesion": "Works of adhesion missed our lab check, on 12 similar pairs, nearly all with Cu. Clean cells at 0 K differed from the measurements, most of which were made hot, by 99% of their size on average (10 too high).", "our_tests_of_these_stacks": "In 12 stacks, longer leads with refined k-points moved the resistance by under 4%, but by 9% through graphene. In eight, denser k-points moved the work by under 1%. Relaxing 4 Å more of each lead moved the work by up to 3%, and the resistance by up to 4% in six joins and by 5, 9 and 21% through three crystalline films. In 12 joins drawn at random, a search of twice the effort from another seed found a form over 0.01 J/m² lower once, by 0.02 J/m². Another orientation can change both values far more.", "limits": "A real join is often rough, mixed or contaminated. A small repeat has no widely spaced misfit dislocations, and fixes the crystals' orientation and strain."}, "layers_in_r²SCAN": {"lower Cu": {"crystal": "fcc", "surface_cells": 9, "principal_strains_in_the_plane_percent": [0.9, -1.0], "strain_along_the_normal_percent": 0.1}, "upper Mo": {"crystal": "bcc", "surface_cells": 5, "principal_strains_in_the_plane_percent": [1.1, -0.9], "strain_along_the_normal_percent": -0.1, "least_angle_between_its_closest_rows_and_those_of_the_crystal_below_deg": 16}, "atoms_added_to_the_lower_and_the_upper_lead's_perfect_face": [-4, -1]}, "resistance": {"by_method": {"r²SCAN": {"specific_resistance_fOhm_m2": 0.816, "conductance_per_fOhm_m2": 0.5983, "perfect_crystal's_ballistic_conductance_per_fOhm_m2": {"lower Cu": 1.11, "upper Mo": 1.23}, "percent_of_channels_reflected": {"lower Cu": 46.3, "upper Mo": 51.4}, "percent_that_must_reflect_for_want_of_a_channel_at_the_same_wavevector_of_this_cell": {"lower Cu": 7.0, "upper Mo": 16.0}, "change_in_the_resistance_on_every_other_k_point_percent": 0.3}, "PBEsol": {"specific_resistance_fOhm_m2": 0.803, "conductance_per_fOhm_m2": 0.6081, "perfect_crystal's_ballistic_conductance_per_fOhm_m2": {"lower Cu": 1.11, "upper Mo": 1.28}, "percent_of_channels_reflected": {"lower Cu": 45.4, "upper Mo": 52.3}, "percent_that_must_reflect_for_want_of_a_channel_at_the_same_wavevector_of_this_cell": {"lower Cu": 5.0, "upper Mo": 17.0}, "change_in_the_resistance_on_every_other_k_point_percent": 0.4}, "LAK": {"specific_resistance_fOhm_m2": 0.829, "conductance_per_fOhm_m2": 0.589, "perfect_crystal's_ballistic_conductance_per_fOhm_m2": {"lower Cu": 1.11, "upper Mo": 1.19}, "percent_of_channels_reflected": {"lower Cu": 47.1, "upper Mo": 50.6}, "percent_that_must_reflect_for_want_of_a_channel_at_the_same_wavevector_of_this_cell": {"lower Cu": 9.0, "upper Mo": 15.0}, "change_in_the_resistance_on_every_other_k_point_percent": 0.1}}, "range_across_methods_as_percent_of_their_mean": 3.2, "what_it_adds_to_a_via_of_10_by_10_nm_in_r²SCAN_ohm": 8.16, "specific_resistance_if_the_join_scattered_every_electron_at_random_from_r²SCAN's_leads_fOhm_m2": 0.855}, "adhesion": {"lower Cu | upper Mo": {"work_of_adhesion_J_m2": {"r²SCAN": 3.32, "PBEsol": 3.56, "RPBE": 2.63}, "work_functions_of_the_parted_faces_in_r²SCAN_eV": {"lower half": 4.85, "upper half": 4.04}}}, "other_low_forms": [{"r²SCAN_energy_over_the_given_form_J_m2": 0.03, "r²SCAN_specific_resistance_fOhm_m2": 0.841}], "bonds_and_charges_in_r²SCAN": {"lower Cu | upper Mo": {"spacing_of_the_two_first_layers_A": 0.91, "their_ranges_of_heights_A": [0.28, 0.05], "pairs_of_the_two_materials": {"Cu-Mo": {"shortest_A": 2.5, "within_3.32_A": {"per_nm2": 66.4, "mean_A": 2.82}}}, "atoms_at_the_interface": {"lower Cu": {"Cu": {"atoms": 5, "mean_bader_charge_e": -0.27, "mean_hirshfeld_moment_muB": 0.0}}, "upper Mo": {"Mo": {"atoms": 4, "mean_bader_charge_e": 0.25, "mean_hirshfeld_moment_muB": 0.02}}}}, "the leads' deeper relaxed planes": {"lower Cu": {"Cu": {"atoms": 18, "mean_bader_charge_e": -0.01, "mean_hirshfeld_moment_muB": 0.0}}, "upper Mo": {"Mo": {"atoms": 15, "mean_bader_charge_e": 0.04, "mean_hirshfeld_moment_muB": -0.02}}}, "net_bader_charge_e_per_nm2": {"lower Cu": -3.2, "upper Mo": 3.2}}, "notes": ["r²SCAN found moments of up to 1.1 μB in the stack and 1.1 μB in the upper half, counting the slab's far faces. The other methods' single points lost them, so those moments may be an artefact of r²SCAN."], "structure": {"about": "The relaxed slab. Its first 18 atoms and its next 15 are perfect crystal, which the lower and the upper lead continue.", "cell_A": [[4.4176, 0.0, 0.0], [-2.2088, 11.2587, 0.0], [0.0, 0.0, 34.0]], "atoms_A": [["Cu", 1.382, 5.004, 8.566], ["Cu", 1.382, 7.506, 8.566], ["Cu", 1.382, 10.008, 8.566], ["Cu", 3.59, 1.251, 8.566], ["Cu", 3.59, 3.753, 8.566], ["Cu", -0.827, 6.255, 8.566], ["Cu", -0.827, 8.757, 8.566], ["Cu", 1.382, 0.0, 8.566], ["Cu", 1.382, 2.502, 8.566], ["Cu", 0.623, 6.255, 6.5], ["Cu", 0.623, 8.757, 6.5], ["Cu", 2.831, 0.0, 6.5], ["Cu", 2.831, 2.502, 6.5], ["Cu", 2.831, 5.004, 6.5], ["Cu", 2.831, 7.506, 6.5], ["Cu", -1.586, 10.008, 6.5], ["Cu", 0.623, 1.251, 6.5], ["Cu", 0.623, 3.753, 6.5], ["Mo", 1.527, 1.751, 21.8], ["Mo", -0.681, 4.003, 21.8], ["Mo", 1.527, 6.255, 21.8], ["Mo", -0.681, 8.507, 21.8], ["Mo", 1.527, 10.758, 21.8], ["Mo", 1.527, 4.003, 23.375], ["Mo", -0.681, 6.255, 23.375], ["Mo", 1.527, 8.507, 23.375], ["Mo", -0.681, 10.758, 23.375], ["Mo", 3.736, 1.751, 23.375], ["Mo", 1.527, 6.255, 24.949], ["Mo", -0.681, 8.507, 24.949], ["Mo", 1.527, 10.758, 24.949], ["Mo", 1.527, 1.751, 24.949], ["Mo", -0.681, 4.003, 24.949], ["Cu", 2.834, 2.562, 12.714], ["Cu", 2.886, 4.985, 12.665], ["Cu", 2.888, 7.533, 12.666], ["Cu", -1.584, 9.956, 12.713], ["Cu", 0.752, 1.264, 12.583], ["Cu", 0.619, 3.723, 12.905], ["Cu", 0.737, 6.259, 12.617], ["Cu", 0.62, 8.794, 12.904], ["Cu", 2.96, -0.006, 12.58], ["Cu", 2.108, 3.761, 10.643], ["Cu", 2.15, 6.263, 10.599], ["Cu", 2.107, 8.763, 10.643], ["Cu", 4.37, -0.001, 10.585], ["Cu", -0.08, 2.529, 10.645], ["Cu", -0.072, 5.0, 10.638], ["Cu", -0.07, 7.526, 10.64], ["Cu", -0.082, 9.996, 10.642], ["Cu", 2.16, 1.268, 10.587], ["Mo", -0.688, 3.835, 15.536], ["Mo", -0.686, 8.677, 15.536], ["Mo", 1.533, 10.283, 15.487], ["Mo", 1.526, 2.229, 15.485], ["Mo", -0.685, 6.255, 17.085], ["Mo", 1.523, 8.463, 17.175], ["Mo", -0.681, 10.754, 17.097], ["Mo", 3.738, 1.757, 17.096], ["Mo", 1.523, 4.049, 17.176], ["Mo", -0.683, 8.491, 18.667], ["Mo", 1.527, 10.755, 18.621], ["Mo", 1.527, 1.755, 18.621], ["Mo", -0.683, 4.019, 18.667], ["Mo", 1.525, 6.255, 18.649], ["Mo", -0.682, 10.757, 20.229], ["Mo", 3.737, 1.754, 20.229], ["Mo", 1.527, 3.998, 20.244], ["Mo", -0.683, 6.255, 20.263], ["Mo", 1.526, 8.512, 20.244], ["Cu", 1.531, 5.067, 14.761], ["Cu", -0.677, 6.256, 14.533], ["Cu", 1.531, 7.447, 14.758], ["Cu", -0.662, 11.2, 14.478], ["Cu", 3.751, 1.31, 14.478]]}, "run_times": ["r²SCAN relaxation of a bulk crystal, in our DFT code (1 atoms): 5 s on 8 vCPUs (AMD EPYC).", "r²SCAN relaxation of a bulk crystal, in our DFT code (1 atoms): 9 s on 16 vCPUs (AMD EPYC).", "r²SCAN relaxation of the bulk crystals on their common plane lattice, in our DFT code (1 atoms): 29 s on 16 vCPUs (AMD EPYC).", "search for the stack's forms with the learned potentials PET-MAD-XS and PET-MAD, 2 runs (76 atoms): 505 to 726 s each on 16 vCPUs (AMD EPYC, Intel Xeon).", "r²SCAN relaxation of the stack, in our DFT code, 7 runs (75 to 81 atoms): 17 to 21 s each on one H200.", "r²SCAN single point of a strained bulk crystal, in our DFT code, 2 runs (1 atoms): 42 to 56 s each on 16 vCPUs (AMD EPYC).", "r²SCAN single point, in our DFT code, 4 runs (35 to 75 atoms): 22 to 110 s each on one H200.", "r²SCAN relaxation of one of the parted halves, in our DFT code, 2 runs (35 to 45 atoms): 8 to 16 s each on one H200.", "PBEsol relaxation of a bulk crystal, in our DFT code (1 atoms): 5 s on 8 vCPUs (AMD EPYC).", "PBEsol relaxation of a bulk crystal, in our DFT code (1 atoms): 12 s on 16 vCPUs (AMD EPYC).", "PBEsol single point, in our DFT code, 3 runs (35 to 75 atoms): 13 to 25 s each on one H200.", "RPBE relaxation of a bulk crystal, in our DFT code (1 atoms): 5 s on 8 vCPUs (AMD EPYC).", "RPBE relaxation of a bulk crystal, in our DFT code (1 atoms): 11 s on 16 vCPUs (AMD EPYC).", "RPBE single point, in our DFT code, 3 runs (35 to 75 atoms): 18 to 24 s each on one H200.", "r²SCAN relaxation of one of the parted halves, in our DFT code (35 atoms): 117 s on 16 vCPUs (AMD EPYC).", "r²SCAN single point, in our DFT code (35 atoms): 1,700 s on 16 vCPUs (AMD EPYC).", "PBEsol single point of a strained bulk crystal, in our DFT code, 2 runs (1 atoms): 35 to 53 s each on 16 vCPUs (AMD EPYC).", "RPBE single point of a strained bulk crystal, in our DFT code, 2 runs (1 atoms): 33 to 57 s each on 16 vCPUs (AMD EPYC).", "r²SCAN transmission in our DFT code, 2 runs (155 atoms): 77 to 96 s each on one H200.", "PBEsol transmission in our DFT code (155 atoms): 73 s on one H200.", "LAK transmission in our DFT code (155 atoms): 90 s on one H200."]}